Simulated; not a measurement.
{"formula": "AgCO2N3", "space_group": "Pbcm", "property": "band gap", "method": {"name": "HSE06, without phonons or spin–orbit coupling, but for the values that name the coupling", "program": "dft", "known_error": "In our tests on 80 compounds of Cu or Ag, HSE06 missed the measured gap by 0.35 eV on average, and was usually too narrow."}, "notes": ["Coordinates of k are in the reciprocal axes of the conventional cell."], "structure": {"cell": {"a": 5.536, "b": 12.339, "c": 5.661}, "sites": [["Ag", "4d", 0.0217, 0.2125, 0.25], ["C", "4d", 0.1734, 0.47, 0.25], ["O", "4d", 0.3861, 0.0217, 0.25], ["O", "4d", 0.5184, 0.6929, 0.25], ["N", "4d", 0.1091, 0.3804, 0.25], ["N", "4d", 0.2229, 0.5736, 0.25], ["N", "4d", 0.4657, 0.596, 0.25]], "relaxed_in": "r²SCAN", "starting_structure": "a calculated one from the Materials Project"}, "values": {"band_gap_eV": 3.99, "gap_type": "indirect, but nearly direct", "valence_top_at": "zone-boundary point k = (0.5, 0, 0)", "conduction_bottom_at": "Γ", "least_direct_gap_eV": 4.0, "least_direct_gap_at": "Γ", "band_gap_with_spin_orbit_eV": 3.97}, "ground_state": {"method": "r²SCAN", "program": "dft", "energy_above_hull_meV_per_atom": 770, "band_gap_eV": 2.73, "magnetic_order": "none"}, "notes_on_the_results": {"notes": ["The gap with spin–orbit coupling is HSE06's, less the 0.02 eV that the coupling takes from the gap in r²SCAN on this structure."]}, "run_times": {"this_property": ["HSE06 single point with band energies (28 atoms, 24 k-points, bands at 5 k-points): 24 s on 16 vCPUs (AMD EPYC).", "r²SCAN+SOC single point with band energies (28 atoms, 24 k-points, with a search for the band edges over many further k-points): 23 s on 16 vCPUs (AMD EPYC).", "Together these used 13 vCPU-minutes.", "Of these, the runs added for a study of the band edges with spin–orbit coupling (methods run: r²SCAN+SOC) used 6.1 vCPU-minutes.", "A calculation may also rest on runs that weren't added for it."]}}